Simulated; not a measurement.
{"formula": "CsNpPuO6", "space_group": "C2/m", "property": "magnetic ground state among collinear orders", "method": {"name": "r²SCAN+U (U = 1 eV on Np and 1 eV on Pu)", "program": "dft", "known_error": "Our tests don't give its error for the magnetic order of a compound of Np or Pu, and it can choose the wrong order, or give one to a crystal that really has none."}, "notes": ["The moments are spins alone, and a site's is that within a sphere whose radius is about 0.4 of its atom's shortest bond.", "A label such as Np2 counts that element's sites, in the structure's order.", "The values with spin–orbit coupling rest on a further run, with no atom moved and the spins started along c. All the others leave it out. A small change in an actinide's spin doesn't show that the coupling matters little.", "The moments on neptunium and plutonium are the spins alone, without the orbital moment, which opposes the spin and is usually as large or larger. The real moments on neptunium and plutonium, and their order, may be quite different, or they may vanish.", "With spin–orbit coupling a gap in r²SCAN+U is usually too narrow, so it needn't be nearer the real one than the gap without."], "caution": "Some of these results are doubtful; see the notes after them.", "structure": {"cell": {"a": 13.633, "b": 7.791, "c": 7.936, "beta": 125.45}, "sites": [["Cs", "4i", 0.379, 0, 0.6398], ["Np", "2a", 0, 0, 0], ["Np", "2c", 0, 0, 0.5], ["Pu", "4e", 0.25, 0.25, 0], ["O", "4i", 0.0634, 0, 0.2934], ["O", "4i", 0.3191, 0, 0.0705], ["O", "8j", 0.12, 0.1812, 0.6685], ["O", "8j", 0.1253, 0.194, 0.063]], "relaxed_in": "r²SCAN+U (U = 1 eV on Np and 1 eV on Pu)", "starting_structure": "a calculated one from the Alexandria database"}, "values": {"magnetic_order": "ferrimagnetic", "kind_of_order_is_decided_in_this_method": true, "net_moment_μB_per_formula_unit": 3.0, "magnetisation_T": 0.2, "site_moments_μB": {"Np2": 1.02, "Np1": -0.98, "Pu": 2.77, "O2": -0.11, "O3": -0.07}, "with_spin_orbit": {"sizes_of_spin_moments_μB": {"Np": 0.92, "Pu": 2.57}, "net_spin_moment_μB_per_formula_unit": 2.83}, "without_it_on_the_same_k_points": {"sizes_of_spin_moments_μB": {"Np": 1.0, "Pu": 2.77}, "net_spin_moment_μB_per_formula_unit": 3.0}, "list_of_orders": [{"order": "the ground state's order (spins opposed in all of the Np1–Pu pairs at 3.93 Å, none of the Np2–Pu pairs at 3.93 Å and all of the Np1–Np2 pairs at 3.97 Å)", "energy_meV_per_magnetic_atom": -5.5}, {"order": "spins opposed in all of the Np1–Pu pairs at 3.93 Å, half of the Np2–Pu pairs at 3.93 Å and half of the Np1–Np2 pairs at 3.97 Å", "energy_meV_per_magnetic_atom": -3.9}, {"order": "parallel spins on Pu with Np2 and Np1 opposed", "energy_meV_per_magnetic_atom": -3.5}, {"order": "parallel spins", "energy_meV_per_magnetic_atom": 0}]}, "ground_state": {"method": "r²SCAN+U", "program": "dft", "energy_above_hull_meV_per_atom": 51}, "notes_on_the_results": {"notes": ["By their coarse meshes of k-points, the list's energies can be several meV off.", "The crystal's relaxation began in space group Imma with 18 atoms in the primitive cell, and didn't keep that symmetry.", "Spins are parallel out to 3.90 Å, and opposed in all of the Np1–Pu pairs at 3.93 Å and in none of the Np2–Pu pairs at 3.93 Å. The pairs that O bridges at over 140° are Np–O–Np at 3.97 Å (141°), all opposed.", "This is the lowest state found from 15 collinear starts. The list's distances and energies, per Np or Pu atom, are from rougher runs with fewer k-points, on the structure relaxed from parallel spins. With the full k-points, and relaxed only where that promised a gain, this state lies 5.0 meV per Np or Pu atom below the state that is the list's zero. Relaxing this order promised next to no gain, so its structure is the one to which the parallel start relaxed. The list leaves out further states, from −3.4 up.", "The electrons with a U may settle in several states, and this is the lowest that a search found in this cell. The orbitals with a U have less symmetry than the starting structure, and the atoms were free to follow. An order of f orbitals can distort a crystal far more here than it really does. A run that starts from free atoms' orbitals, with high parallel spins, ends instead in another insulating state. That lies 12 meV per atom above the lowest state that a search of the orbitals finds, with both on a starting guess that a learned potential had relaxed and DFT hadn't."]}}